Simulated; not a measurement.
{"formula": "Mn2Cl3F", "space_group": "C2/m", "property": "band gap", "method": {"name": "HSE06, without phonons or spin–orbit coupling", "program": "dft"}, "notes": ["Excitations within a partly filled d shell can absorb light far below this gap.", "Coordinates of k are in the reciprocal axes of the conventional cell.", "The remaining notes are on the crystal's structure and ground state.", "r²SCAN+U+rVV10 can choose the wrong magnetic order, or give one to a crystal that really has none."], "values": {"band_gap_eV": 4.94, "gap_type": "direct", "valence_top_at": "zone-boundary point k = (1, 0, 0)", "conduction_bottom_at": "zone-boundary point k = (1, 0, 0)", "least_direct_gap_eV": 4.94, "sizes_of_the_largest_moments_within_atomic_spheres_μB": {"Mn": 4.27}}, "structure": {"cell": {"a": 15.859, "b": 3.598, "c": 12.019, "beta": 128.15}, "sites": [["Mn", "4i", 0.2259, 0, 0.1062], ["Mn", "4i", 0.2706, 0, 0.6448], ["Cl", "4i", 0.1079, 0, 0.1815], ["Cl", "4i", 0.3578, 0, 0.5233], ["Cl", "4i", 0.3734, 0, 0.087], ["F", "4i", 0.214, 0, 0.7651]], "relaxed_in": "r²SCAN+U+rVV10 (U = 1.7 eV on Mn)", "starting_structure": "a calculated one from the Alexandria database"}, "ground_state": {"method": "r²SCAN+U+rVV10", "program": "dft", "energy_above_hull_meV_per_atom": 40, "band_gap_eV": 4.13, "magnetic_order": "antiferromagnetic"}, "notes_on_the_results": {"notes": ["The valence bands are as high at the zone-boundary point k = (1, 0, −0.5), to within 0.01 eV."], "on_the_method": {"known_error": "We have no test on such salts of divalent manganese, and in our tests on ten ionic halides without moments, to which it gave 4 to 6 eV, HSE06 was 1.1 to 2.6 eV narrower than the measured band gap."}}, "run_times": {"this_property": ["HSE06 single point with band energies (12 atoms, 24 k-points, bands at 2 k-points, spin-polarised): 21 s on 16 vCPUs (AMD EPYC)."]}}